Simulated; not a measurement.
{"formula": "La2MgAg4Zn3", "space_group": "P-4m2", "property": "electric field gradients and quadrupole couplings", "method": {"name": "r²SCAN", "program": "dft", "known_error": "In our tests on 74 crystals, 83 quadrupole couplings of various elements lay typically 10% from the measured ones, and within 25% four times in five, though small ones can be far off."}, "notes": ["The gradients are for atoms at rest. Vzz is the tensor's principal value of largest size. A coupling is the size of eQVzz/h, for the isotope's tabulated quadrupole moment Q (Stone, IAEA, INDC(NDS)-0833, 2021). A site's number counts its element's sites in the structure's order."], "caution": "Some of these results are doubtful; see the notes after them.", "values": {"sites": {"La": {"Vzz_1e21_V_per_m2": 3.69, "asymmetry": 0.03, "Vzz_axis": "along c", "isotope": "139La", "quadrupole_coupling_size_MHz": 18.4, "highest_NQR_line_MHz": 3.94}, "Mg": {"Vzz_1e21_V_per_m2": -0.76, "asymmetry": 0.0, "isotope": "25Mg", "quadrupole_coupling_size_MHz": 3.65, "highest_NQR_line_MHz": 1.1}, "Ag1": {"Vzz_1e21_V_per_m2": -4.1, "asymmetry": 0.0}, "Ag2": {"Vzz_1e21_V_per_m2": -3.7, "asymmetry": 0.0}, "Ag3": {"Vzz_1e21_V_per_m2": -5.31, "asymmetry": 0.8}, "Zn1": {"Vzz_1e21_V_per_m2": -2.51, "asymmetry": 0.0, "isotope": "67Zn", "quadrupole_coupling_size_MHz": 7.42, "highest_NQR_line_MHz": 2.23}, "Zn2": {"Vzz_1e21_V_per_m2": -1.63, "asymmetry": 0.17, "isotope": "67Zn", "quadrupole_coupling_size_MHz": 4.79, "highest_NQR_line_MHz": 1.43}}}, "structure": {"cell": {"a": 4.292, "c": 11.715}, "sites": [["La", "2g", 0, 0.5, 0.261], ["Mg", "1a", 0, 0, 0], ["Ag", "1c", 0.5, 0.5, 0.5], ["Ag", "1d", 0, 0, 0.5], ["Ag", "2g", 0, 0.5, 0.8556], ["Zn", "1b", 0.5, 0.5, 0], ["Zn", "2g", 0, 0.5, 0.6317]], "relaxed_in": "r²SCAN", "starting_structure": "a calculated one from the Alexandria database"}, "ground_state": {"method": "r²SCAN", "program": "dft", "energy_above_hull_meV_per_atom": 60, "magnetic_order": "none"}, "notes_on_the_results": {"notes": ["At Mg, Ag1, Ag2, Ag3, Zn1 and Zn2, a coarser mesh of k-points may change the gradient by up to a quarter, or by 0.04 × 10²¹ V/m² where it is small.", "Where the asymmetry is near 1, Vzz's sign and axis say little."]}, "run_times": {"this_property": ["r²SCAN single point with electric field gradients (10 atoms, 1,960 k-points): 29 s on 16 vCPUs (AMD EPYC).", "r²SCAN single point with electric field gradients (10 atoms, 864 k-points): 71 s on 4 vCPUs (AMD EPYC).", "Together these used 12 vCPU-minutes."]}}